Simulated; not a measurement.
{"formula": "Cu2ZnSiTeS3", "space_group": "Cm", "property": "self-trapping of a carrier as a small polaron", "of": {"carrier": "electron"}, "method": {"name": "r²SCAN supercell at one k-point, searched from several distortions in PBEsol, with the carrier's self-interaction avoided by taking its energy from an orbital of the distorted, neutral cell and its forces from a run with a twentieth of it, and corrected for the cell's size", "program": "VASP 6.6.1, with our DFT code for the permittivities, and pydefect 0.10.1 for the correction", "known_error": "In 34 cases in oxides and halides, of which only three were free holes, it agreed with measurement on whether a carrier traps itself."}, "notes": ["A starting distortion around a single atom was calculated for Si, Zn and Cu, and for no other element.", "Only a few of the crystal's bonds and sites were distorted, so a trap elsewhere isn't ruled out.", "The values leave out spin–orbit coupling.", "The remaining notes are on the crystal's structure and ground state.", "r²SCAN puts Cu's and Ag's filled d levels too high, so such a compound's gap is typically 0.6 to 1.1 eV too narrow, and can close."], "values": {"trapping_energy_eV": 0.0}, "structure": {"cell": {"a": 7.723, "b": 7.565, "c": 6.612, "beta": 124.77}, "sites": [["Cu", "4b", 0, 0.2187, 0], ["Zn", "2a", 0.4912, 0, 0.46], ["Si", "2a", 0.9632, 0, 0.4617], ["Te", "2a", 0.3554, 0, 0.7403], ["S", "2a", 0.8618, 0, 0.7052], ["S", "4b", 0.3581, 0.2681, 0.2246]], "relaxed_in": "r²SCAN", "starting_structure": "a calculated one from the Open Quantum Materials Database"}, "ground_state": {"method": "r²SCAN", "program": "our DFT code", "energy_above_hull_meV_per_atom": 50, "magnetic_order": "none"}, "notes_on_the_results": {"notes": ["The supercell has 48 atoms, and its images lie 10.1 Å apart. In that cell, at one mean-value k-point, away from Γ, VASP relaxed three starting distortions with PBEsol, and then with r²SCAN the lowest that stayed localised and the likeliest that didn't. In r²SCAN, at that k-point, the undistorted cell's lowest empty orbital is 30% on S, 25% on Zn, 21% on Si and 19% on Cu, counting only what lies within spheres about the atoms, which would miss much of it if it is s-like.", "No self-trapped electron was found. Held on and around one Si (one with 3 S and 1 Te neighbours), it costs 0.38 eV more than a free electron at the conduction-band bottom, and is on the verge of spreading out. So the trapping energy is given as 0. A large polaron, wider than the cell, isn't ruled out."]}, "run_times": {"this_property": ["Our DFT code, r²SCAN single point (8 atoms, 60 k-points): 8 s on 4 vCPUs (AMD EPYC).", "Our DFT code, r²SCAN DFPT Γ-point phonons, permittivity and Born charges with their ground state (8 atoms, 128 k-points, further k-points of its own for the field's response): 55 s on 16 vCPUs (AMD EPYC).", "pydefect, finite-size charge corrections, 3 runs: 2 s each on 4 vCPUs, summing to 6 s."]}}